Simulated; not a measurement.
{"formula": "C10H10F6N2PPd", "space_group": "P-1", "property": "refractive index and optical absorption", "method": {"name": "r²SCAN+rVV10 by independent particles, moved to HSE06's gap, without excitons, local fields, phonons or spin–orbit coupling", "program": "dft", "known_error": "In our tests on three crystals of molecules or rare-gas atoms the refractive index was 6 to 9% too high, partly because their relaxed cells are denser than the measured ones."}, "notes": ["If this gap lies between the filled and the empty d levels of Pd, excitations within that shell can absorb light far below it.", "The onsets rest on HSE06's gap, which is too narrow in such crystals, and leave out excitons, which lower a real edge and so take back much of that error, or reverse it. In our two tests, that gap lay 0.3 and 0.4 eV above the measured edge of absorption.", "Coordinates of k are in the reciprocal axes of the conventional cell."], "caution": "Some of these results are doubtful; see the notes after them.", "structure": {"cell": {"a": 7.653, "b": 8.9, "c": 9.695, "alpha": 104.08, "beta": 102.95, "gamma": 104.38}, "sites": [["N", "2i", 0.0353, 0.4008, 0.3255], ["N", "2i", 0.3995, 0.0259, 0.2637], ["H", "2i", 0.1205, 0.1385, 0.3573], ["H", "2i", 0.157, 0.8886, 0.5441], ["H", "2i", 0.2237, 0.6636, 0.2862], ["H", "2i", 0.1978, 0.3284, 0.6189], ["H", "2i", 0.2809, 0.9647, 0.1758], ["H", "2i", 0.3141, 0.5927, 0.9084], ["H", "2i", 0.3531, 0.8006, 0.9164], ["H", "2i", 0.4049, 0.667, 0.7745], ["H", "2i", 0.4073, 0.0864, 0.8094], ["H", "2i", 0.4718, 0.5613, 0.2135], ["Pd", "2i", 0.3233, 0.4613, 0.4289], ["C", "2i", 0.1181, 0.6338, 0.7483], ["C", "2i", 0.2656, 0.1965, 0.4287], ["C", "2i", 0.3028, 0.8957, 0.5863], ["C", "2i", 0.3089, 0.6754, 0.842], ["C", "2i", 0.3105, 0.3071, 0.5742], ["C", "2i", 0.3567, 0.6891, 0.3699], ["C", "2i", 0.4033, 0.8066, 0.5131], ["C", "2i", 0.4096, 0.141, 0.3896], ["C", "2i", 0.4287, 0.9976, 0.7226], ["C", "2i", 0.5007, 0.6346, 0.3278], ["P", "2i", 0.1327, 0.2509, 0.9493], ["F", "2i", 0.0394, 0.2807, 0.7946], ["F", "2i", 0.0763, 0.8057, 0.0293], ["F", "2i", 0.1017, 0.0641, 0.8564], ["F", "2i", 0.1614, 0.4371, 1.04], ["F", "2i", 0.2249, 0.2198, 0.1019], ["F", "2i", 0.3403, 0.3085, 0.9273]], "relaxed_in": "r²SCAN+rVV10", "starting_structure": "a measured one from the Crystallography Open Database"}, "values": {"refractive_index_at_long_wavelengths": 1.83, "electronic_permittivity": 3.36, "refractive_index_at_589_nm": 1.96, "refractive_index_at_589_nm_by_polarisation": {"at 18° from c": 1.69, "at 41° from a": 1.92, "at 25° from b": 2.22}, "birefringence_at_long_wavelengths": 0.33, "birefringence_at_589_nm": 0.527, "abbe_number": null, "onset_of_direct_absorption_at_1_per_μm_eV": 2.55, "onset_above_band_gap_eV": 0.01, "onset_of_direct_absorption_at_10_per_μm_eV": 2.68, "direct_absorption_at_589_nm_per_μm": 0, "efficiency_of_an_ideal_solar_cell_0.5_μm_thick_by_direct_absorption_percent": 8.0}, "ground_state": {"method": "r²SCAN+rVV10", "program": "dft", "energy_above_hull_meV_per_atom": 195, "magnetic_order": "none"}, "notes_on_the_results": {"notes": ["Every transition is moved up by 0.81 eV, which makes the least direct gap 2.54 eV, as in HSE06. That is also its band gap.", "The transition across r²SCAN+rVV10's least direct gap, at the zone-boundary point k = (0, 0.5, 0), is weak: its Kane energy 2|p|²/m is 0.02 eV, as a mean over polarisations. The first transition at that point whose mean Kane energy is 1 eV or more lies 1.30 eV higher.", "Some polarisation reaches 1 per μm at 2.54 eV, but from 2.81 to 3.03 eV none does, and only at 4.11 eV do they all. The first polarisation lies at 21° from a and the last at 26° from c, 78° apart. In between, the strongest absorption falls back to 0.00 per μm, at 2.92 eV.", "Up to 10 eV, the mean ε₂, smoothed by 0.1 eV, has 9 peaks, of which the lowest in energy and the most prominent are 1.1 at 2.7 eV, 2.4 at 3.2 eV, 3.2 at 4.3 eV and 2.5 at 4.8 eV.", "The mean index rises by 0.2735 from 656 to 486 nm, for an Abbe number of 3.5, which doesn't count, since the crystal absorbs at or near those wavelengths.", "Sunlight (AM1.5G) offers 5.7 mA/cm² above the band gap of 2.54 eV, of which a film 500 nm thick on a mirror, with no reflection at its front, absorbs 3.9. With only the radiative loss of a perfect absorber with that gap, a film's efficiency would be 8.0%.", "A weaker band lies below the main absorption, and the onset at 1 per μm may be either's.", "The remaining notes are on the crystal's structure and ground state.", "The crystal's relaxation moved far from the starting structure.", "Its volume ends 6% smaller than in the measured structure from which it began. The calculation leaves out thermal and zero-point expansion.", "In our tests on crystals of molecules, so narrow a gap in r²SCAN+rVV10 was typically 25 to 40% narrower than HSE06's."]}, "run_times": {"this_property": ["HSE06 single point with band energies (60 atoms, 18 k-points, bands at 7 k-points): 40 s on 32 vCPUs (Intel Xeon).", "r²SCAN+rVV10 single point with independent-particle optics (60 atoms, 36 k-points, 279 bands, k·p interpolation between the k-points): 1.7 min on 16 vCPUs (Intel Xeon).", "r²SCAN+rVV10 single point with independent-particle optics (60 atoms, 36 k-points, 1 k-point for the optics, 88 empty bands): 45 s on 16 vCPUs (Intel Xeon).", "Together these used 61 vCPU-minutes."]}}